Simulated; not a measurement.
{"formula": "CaCoF5", "space_group": "Cm", "property": "Bader charges", "method": {"name": "r²SCAN+U (U = 2.3 eV on Co), with Bader's analysis of the density", "program": "our DFT code", "known_error": "In our tests on over 100 crystals, our DFT code's and VASP's mean charges of an element differed by 0.01 e in the median, and by about 0.3 e at most, in perchlorates, where our DFT code's match a calculation with all the electrons."}, "notes": ["Sites are numbered by element in the order of the structure's list, and are given only where an element's atoms differ by 0.05 e or more.", "A Bader charge is not an oxidation state: in a salt it's usually smaller, and in an alloy it also counts how the atoms share the space.", "Our own script averages the atoms' charges, and gives any maximum of the density on a bond between two like atoms of a non-metal or metalloid to those atoms.", "The remaining notes are on the crystal's structure and ground state.", "In our tests on five chlorides and bromides, the gap in r²SCAN with a U was up to 1.5 eV too narrow. We have tested no fluoride, whose gap may be several eV too narrow.", "r²SCAN+U can choose the wrong magnetic order, or give one to a crystal that really has none."], "values": {"mean_charges_e": {"Ca": 1.72, "Co": 2.01, "F": -0.75}, "charges_of_unlike_sites_e": {"F1": -0.69, "F2": -0.76, "F3": -0.78, "F4": -0.75, "F5": -0.75}, "mean_basin_volumes_Å3": {"Ca": 12.6, "Co": 7.2, "F": 14.4}}, "structure": {"cell": {"a": 9.187, "b": 3.872, "c": 5.241, "beta": 91.37}, "sites": [["Ca", "2a", 0, 0, 0], ["Co", "2a", 0.3228, 0, 0.5355], ["F", "2a", 0.1539, 0, 0.353], ["F", "2a", 0.2233, 0, 0.8527], ["F", "2a", 0.4374, 0, 0.2284], ["F", "2a", 0.4961, 0, 0.7427], ["F", "2a", 0.8455, 0, 0.5594]], "relaxed_in": "r²SCAN+U (U = 2.3 eV on Co)", "starting_structure": "a calculated one from the Open Quantum Materials Database"}, "ground_state": {"method": "r²SCAN+U", "program": "our DFT code", "energy_above_hull_meV_per_atom": 55, "magnetic_order": "antiferromagnetic"}, "notes_on_the_results": {"notes": ["The remaining notes are on the crystal's structure and ground state.", "The crystal lies 55 meV per atom above another structure of this formula, one from OQMD in space group C2/c."]}, "run_times": {"this_property": ["Our DFT code, r²SCAN+U single point with Bader charges (14 atoms, 210 k-points, spin-polarised): 50 s on 16 vCPUs (Intel Xeon)."]}}